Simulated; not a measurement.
{"formula": "CsTe2O6", "space_group": "R-3m", "property": "band gap", "method": {"name": "HSE06, without phonons or spin–orbit coupling, but for the values that name the coupling", "program": "dft", "known_error": "In our tests on 150 semiconductors to which it gave 1 to 4 eV, HSE06 missed the measured gap by 0.3 eV on average, and was up to about 1 eV too narrow in ionic ones."}, "notes": ["HSE06's band edges were sought on its k-mesh, at points where the ground state's bands lie at or near their edges, and where its own levels pointed to a narrower gap. So a place that symmetry doesn't fix is usually taken from those bands, and is only rough.", "The change that spin–orbit coupling makes to the gap is from HSE06 made self-consistent with it.", "Coordinates of k are in the reciprocal axes of the conventional cell."], "structure": {"cell": {"a": 7.317, "c": 18.374}, "sites": [["Cs", "6c", 0, 0, 0.3772], ["Te", "3a", 0, 0, 0], ["Te", "9d", 0.5, 0, 0.5], ["O", "18h", 0.1299, 0.8701, 0.1851], ["O", "18h", 0.1363, 0.8637, 0.9348]], "relaxed_in": "r²SCAN", "starting_structure": "a measured one from the Crystallography Open Database"}, "values": {"band_gap_eV": 1.53, "gap_type": "indirect, but nearly direct", "valence_top_at": "near k = (0.17, 0.17, 1.5)", "conduction_bottom_at": "zone-boundary point k = (0, 0, 1.5)", "least_direct_gap_eV": 1.55, "least_direct_gap_at": "zone-boundary point k = (0, 0, 1.5)", "band_gap_with_spin_orbit_eV": 1.52, "least_direct_gap_with_spin_orbit_eV": 1.55}, "measured": ["Measured: band gap 1.36 eV (powder, diffuse reflectance)."], "ground_state": {"method": "r²SCAN", "program": "dft", "energy_above_hull_meV_per_atom": 0, "band_gap_eV": 0.97, "band_gap_with_spin_orbit_eV": 0.97, "magnetic_order": "none"}, "notes_on_the_results": {"notes": ["At their nearest, the two edges' k-points lie 0.29 Å⁻¹ apart."]}, "run_times": {"this_property": ["HSE06 single point with band energies, 2 runs (18 atoms): 19 s (16 k-points, bands at 2 k-points) and 37 s (4×4×4 k-mesh, bands at 1 k-point) on 16 vCPUs (AMD EPYC).", "HSE06+SOC single point with band energies (18 atoms, 16 k-points, bands at 2 k-points): 2.6 min on 16 vCPUs (AMD EPYC).", "Together these used 56 vCPU-minutes."]}}